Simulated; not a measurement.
{"formula": "BiTi4S8", "space_group": "C2", "property": "refractive index and optical absorption", "method": {"name": "r²SCAN by independent particles, moved to HSE06's gap, without excitons, local fields, phonons or spin–orbit coupling", "program": "dft", "known_error": "In our test on PbTe, whose gap spin–orbit coupling nearly closes, this method falsely made it a solar cell of 28% efficiency."}, "notes": ["Spin–orbit coupling, which is left out, may change the gap and this spectrum.", "HSE06 can hold up moments and open a false gap in a compound that is really a metal, as many with one d electron or a mixed valence are.", "The onsets share the error of HSE06's gap. In our tests on 44 magnetic insulators of 3d metals, HSE06 missed the measured gap, mostly an edge of absorption, by 0.7 eV on average, and was usually too wide.", "The remaining notes are on the crystal's structure and ground state.", "Without spin–orbit coupling, the gap in r²SCAN of a compound of Pb, Bi or Po can be far wider than the real one, as it is in PbTe and Bi₂Te₃.", "With spin–orbit coupling a gap in r²SCAN is usually too narrow, so it needn't be nearer the real one than the gap without.", "r²SCAN can choose the wrong magnetic order, or give one to a crystal that really has none."], "caution": "Some of these results are doubtful; see the notes after them.", "values": {"refractive_index_at_long_wavelengths": 3.57, "electronic_permittivity": 12.8, "refractive_index_at_589_nm": 3.33, "refractive_index_at_589_nm_by_polarisation": {"at 6° from a": 2.9, "nearly perpendicular to the ab plane": 2.93, "along b": 4.14}, "birefringence_at_long_wavelengths": 0.875, "birefringence_at_589_nm": 1.239, "abbe_number": null, "onset_of_direct_absorption_at_1_per_μm_eV": 1.07, "onset_above_band_gap_eV": 0.1, "onset_of_direct_absorption_at_10_per_μm_eV": 1.33, "direct_absorption_at_589_nm_per_μm": 31, "efficiency_of_an_ideal_solar_cell_0.5_μm_thick_by_direct_absorption_percent": 28.2}, "structure": {"cell": {"a": 12.033, "b": 7.007, "c": 7.766, "beta": 121.29}, "sites": [["Bi", "2a", 0, 0, 0], ["Ti", "2b", 0, 0.4874, 0.5], ["Ti", "2b", 0, 0.9308, 0.5], ["Ti", "4c", 0.2423, 0.6876, 0.4944], ["S", "4c", 0.007, 0.7037, 0.2666], ["S", "4c", 0.0143, 0.2033, 0.3032], ["S", "4c", 0.2375, 0.9398, 0.7076], ["S", "4c", 0.2381, 0.4447, 0.7161]], "relaxed_in": "r²SCAN", "starting_structure": "a calculated one from the Alexandria database"}, "ground_state": {"method": "r²SCAN", "program": "dft", "energy_above_hull_meV_per_atom": 56, "magnetic_order": "antiferromagnetic"}, "notes_on_the_results": {"notes": ["Spin–orbit coupling takes much of r²SCAN's gap, so this spectrum, which lacks it, may be far from the real one.", "Every transition is moved up by 0.84 eV, which makes the least direct gap 1.02 eV, as in HSE06. The band gap in HSE06 is 0.97 eV, and without phonons nothing is absorbed between the two.", "The transition across r²SCAN's least direct gap is weak: its Kane energy 2|p|²/m is 0.03 eV, as a mean over polarisations. The first transition at that point whose mean Kane energy is 1 eV or more lies 1.62 eV higher.", "Some polarisation reaches 1 per μm at 1.02 eV, and at 1.17 eV all of them do, a spread of 0.15 eV. The first polarisation lies at 11° from c and the last at 48° from c, 59° apart.", "Up to 8 eV, the mean ε₂, smoothed by 0.1 eV, has peaks of 14 at 1.5 eV and 13 at 5.3 eV.", "Light of 589 nm lies above the direct gap, so the index there is the real part of a complex one, which we haven't tested and which can change fast with the wavelength. The mean index doesn't rise from 656 nm to 486, where it is 3.25 and 2.87, so it has no Abbe number.", "Sunlight (AM1.5G) offers 49.7 mA/cm² above the band gap of 0.97 eV, of which a film 500 nm thick on a mirror, with no reflection at its front, absorbs 45.0. With only the radiative loss of a perfect absorber with that gap, a film's efficiency would be 28.2%. That is as uncertain as the absorption near the edge.", "The shift exceeds the gap that it corrects, so the strength of the absorption near the edge is uncertain. Where that absorption is strong, the index is uncertain too, even at long wavelengths. In a magnet one shift for all transitions is crude, and those within an ion's own shell, which colour many such crystals, are missing. With Bi, spin–orbit coupling could lower the edge by anything from almost nothing to about 1.2 eV, and no value from this spectrum is corrected for that. If p, d or f levels of Bi form a band edge, spin–orbit coupling mixes them, which can brighten a weak or forbidden transition, though not one that parity forbids, and can shrink the spread between polarisations.", "The remaining notes are on the crystal's structure and ground state.", "The crystal's relaxation began in space group R-3m with 13 atoms in the primitive cell, and didn't keep that symmetry.", "Against the structure on which the magnetic orders were first compared, the lowest one's relaxation strains the crystal by up to 1.5% and shifts atoms by up to 0.33 Å."]}, "run_times": {"this_property": ["HSE06 single point with band energies (26 atoms, 15 k-points, bands at 8 k-points, spin-polarised): 2.0 min on 16 vCPUs (AMD EPYC).", "HSE06 single point with band energies (26 atoms, 15 k-points, bands at 8 k-points, spin-polarised): 72 s on 32 vCPUs (AMD EPYC).", "PBEsol+U single point, 2 runs (26 atoms, 9 k-points, spin-polarised): 18 to 22 s each on 4 vCPUs (AMD EPYC).", "PBEsol+U search for the lowest filling of the orbitals (26 atoms, 9 k-points, spin-polarised, light settings): 3.7 min on 4 vCPUs (AMD EPYC).", "r²SCAN single point with independent-particle optics (26 atoms, 200 k-points, 257 bands, k·p interpolation between the k-points, spin-polarised): 6.2 min on 16 vCPUs (AMD EPYC).", "r²SCAN single point with independent-particle optics (26 atoms, 200 k-points, 1 k-point for the optics, 72 empty bands, spin-polarised): 3.0 min on 16 vCPUs (AMD EPYC).", "Together these used 4.0 vCPU-hours."]}}